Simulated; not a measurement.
{"formula": "PbBrF", "space_group": "P4/nmm", "property": "the elastic constants, and the bulk, shear and Young's moduli, in HSE06+D3", "method": {"name": "small strains in HSE06, starting from the crystal as relaxed in HSE06", "program": "dft", "run_in": "HSE06+D3", "by_quantity": ["bulk modulus: HSE06+D3, on the crystal relaxed again in that, Hill's mean; relaxed again to a c axis 7% shorter than its ground state's", "elastic constant C₁₁, elastic constant C₁₂, elastic constant C₁₃, elastic constant C₃₃, elastic constant C₄₄, elastic constant C₆₆, isotropic Poisson's ratio, isotropic shear modulus, isotropic Young's modulus: HSE06+D3, on the crystal relaxed again in that; relaxed again to a c axis 7% shorter than its ground state's"], "in_general": "The crystal is relaxed in HSE06, with D3 dispersion if its ground state is in HSE06+D3 or has layers, chains or molecules, and strained slightly along each independent direction, in its magnetic order. Each cell's atoms are relaxed on a coarse k-mesh, and r²SCAN's change of stress on a fine one corrects for that, except in magnetic, correlated or nearly gapless insulators. The moduli are Hill's means at 0 K. The DFT code relaxes the crystal and each strained cell's atoms, and gives the stresses. Our own scripts combine them and fit the constants."}, "caution": "Some of these results are doubtful; see the notes after them.", "structure": {"origin_choice": 2, "cell": {"a": 4.154, "c": 8.049}, "sites": [["Pb", "2c", 0.25, 0.25, 0.1844], ["Br", "2c", 0.25, 0.25, 0.6584], ["F", "2a", 0.75, 0.25, 0]], "relaxed_in": "HSE06", "starting_structure": "a measured one from the Crystallography Open Database"}, "values": {"bulk_modulus_in_HSE06+D3_in_GPa": "50 (relaxed again to a c axis 7% shorter than its ground state's)", "shear_modulus_in_HSE06+D3_in_GPa": "21 (relaxed again to a c axis 7% shorter than its ground state's)", "Young's_modulus_in_HSE06+D3_in_GPa": "56 (relaxed again to a c axis 7% shorter than its ground state's)"}, "notes_on_the_results": {"notes": ["The DFT code relaxed the crystal again in HSE06+D3, to a volume 6.9% smaller than in HSE06, and strained it in HSE06+D3. Its stresses are corrected for a coarse k-mesh by runs of r²SCAN+rVV10.", "Elastic constants in GPa (atoms relaxed under strains of about 1%, x along a and y in the plane of a and b): C₁₁ = 82.7, C₁₂ = 44.2, C₁₃ = 40.1, C₃₃ = 53.9, C₄₄ = 23.4, C₆₆ = 33.9.", "A polycrystal, by Hill's mean: bulk modulus 50.4 GPa, shear modulus 21.1 GPa, Young's modulus 55.6 GPa, Poisson's ratio 0.32.", "Held at HSE06+D3's lattice and not its own, and with its atoms relaxed, r²SCAN+rVV10 gives a bulk modulus of 54.6 GPa and a shear modulus of 21.8 GPa.", "In HSE06+D3 the crystal relaxed again to a c axis 7% shorter than its ground state's. So a difference from a value for the ground state's structure may be partly the structure's."], "on_the_method": {"caveats": ["The DFT code relaxed the crystal again in HSE06+D3, to a volume 6.9% smaller than in HSE06, and strained it in HSE06+D3. Its stresses are corrected for a coarse k-mesh by runs of r²SCAN+rVV10.", "In HSE06+D3 the crystal relaxed again to a c axis 7% shorter than its ground state's. So a difference from a value for the ground state's structure may be partly the structure's."]}}, "run_times": {"this_calculation": ["r²SCAN+rVV10 single point, 3 runs (6 atoms): from 4 s (64 k-points) to 5 s (294 k-points) on 4 vCPUs (AMD EPYC), summing to 13 s.", "r²SCAN+rVV10 relaxation, 3 runs (6 atoms): from 5 s (64 k-points, 2 steps) to 8 s (294 k-points, 2 steps) on 4 vCPUs (AMD EPYC), summing to 21 s.", "HSE06+D3 relaxation (6 atoms, 32 k-points, 6 steps): 13 s on 16 vCPUs (AMD EPYC).", "r²SCAN+rVV10 relaxation in a fixed cell for the elastic constants, 3 runs (6 atoms, 150 k-points, 4 steps): 8 to 9 s each on 4 vCPUs (AMD EPYC), summing to 26 s.", "r²SCAN+rVV10 relaxation in a fixed cell for the elastic constants, 2 runs (6 atoms, 150 k-points): 7 s (6 steps) and 7 s (5 steps) on 16 vCPUs (AMD EPYC).", "HSE06+D3 relaxation in a fixed cell for the elastic constants, 4 runs (6 atoms, 32 k-points): from 6 s (1 step) to 22 s (3 steps) on 16 vCPUs, summing to 45 s.", "r²SCAN+rVV10 single point for the elastic constants, 8 runs (6 atoms): from 4 s (32 k-points) to 6 s (150 k-points) on 4 vCPUs (AMD EPYC), summing to 38 s.", "s-dftd3, D3 dispersion energies at several volumes (6 atoms): 1 s on 4 vCPUs (Intel Xeon).", "Together these used 26 vCPU-minutes."]}}